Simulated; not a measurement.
{"fragment": "CH2C(CH)N", "formula": "C3H3N", "face": "CoSi₂(111)", "about": "Part of a network of reactions for the thermal atomic layer deposition of CoSi2 on itself. The slab was cut from the crystal at rev-vdW-DF2's lattice (a = 5.349 Å), and is 10.7 Å thick, with its lowest 50% of atoms held and Si outermost. In rev-vdW-DF2 it had the lowest surface energy of 18 endings of 9 low-index faces that aren't polar, each in its smallest cell, at chemical potentials midway between those of the film's equilibria with its two neighbouring solids. In rev-vdW-DF2's tests of this slab with Cl, CO and an adatom, a finer k-mesh than the energies' moved an energy of adsorption by up to 0.02 eV (1.6%), a wider cell (where the site was the same) by 0.01 eV (1.2%), and more held layers by 0.09 eV (7.5%), where the percentages are of those energies' mean size.", "method": "Plane-wave PAW DFT. rev-vdW-DF2 made the structures and vibrations, from starts that learned potentials proposed, and r²SCAN+rVV10, optB88-vdW and RPBE are single points on those structures. optB88-vdW is close kin to rev-vdW-DF2, so their agreement shows little, and RPBE has no dispersion, so it binds large fragments too weakly. A star marks what is adsorbed. Each fragment is alone in its cell on a clean face, where a film that grows is crowded and rough. Energies are electronic, with no zero-point energy unless they say so. The slab is Co36Si72, with its lowest 54 atoms held, in a cell of 1.12 nm² by 27.5 Å, with a dipole correction. Its k-mesh is 2×2 shifted for structures and 3×3 shifted for energies, which are extrapolated from a Gaussian smearing of 0.2 eV. Each energy had a search for lower electronic states. rev-vdW-DF2's also tested for a magnet, and the other methods have spin only where it found one. Free molecules and solids were relaxed in rev-vdW-DF2 too, in cells and meshes of their own, and each method has one cutoff for them and the slab. Atoms count as bonded within 1.22 times the sum of their covalent radii plus 0.1 Å, and hollows of different stacking aren't told apart. Wavenumbers are with the slab held still, so by the reduced mass the stretch of a bond to one of its atoms is too low, by up to about half where that atom is much the lighter.", "search": "The learned potential PET-MAD relaxed 112 starts, which were made by docking it at random sites. It then tried 64 changes to the lowest. Another learned potential relaxed 144 more starts. DFT relaxed 3 of the proposed structures.", "known_errors": ["Against 9 binding energies of H, O and small molecules on Ru, Rh and Ir, derived from measurements, the mean absolute error was 0.33 eV (29% of the mean size) in rev-vdW-DF2, 0.49 (43%) in r²SCAN+rVV10, 0.33 (29%) in optB88-vdW and 0.29 (25%) in RPBE. In rev-vdW-DF2, all of them were too strong. RPBE's error is mostly that of NH₃ and two alkanes, which it binds too weakly or not at all. In rev-vdW-DF2, 7 differences between them of over 0.2 eV (0.61 on average) were 25% off, and 100% had the right sign. So rev-vdW-DF2 missed our pass mark (0.2 eV and 25%, with differences under 50% off and 85% right in sign). Trends between faces are barely tested. No measured case had a halogen, a precursor or a large ligand, or was on Mo or a compound.", "A random 75 early fragments were searched again, about three times as hard and from another seed. In rev-vdW-DF2 that found a state over 0.1 eV lower (3% of a mean formation energy) in 6 of them, by at most 0.8 eV. The larger ones among them had had about 50 to 65 starts on PET-MAD, where later ones have 112."], "first_starts_that_became_something_else_on_PET-MAD": {"cyclo[C(CH2)CHN]*": 20, "cyclo[C(CH)CH2N]*": 4, "cyclo[C(N)CH2CH]*": 1}, "formation_energy_eV": {"reaction": "3 CH4(g) + NH3(g) → CH2C(CH)N* + 6 H2(g)", "rev-vdW-DF2": 3.46, "r²SCAN+rVV10": 3.82, "optB88-vdW": 3.44, "RPBE": 4.81, "range": "1.37 eV, 35% of their mean size (0.38 eV without RPBE)", "signs": "agree"}, "in_rev-vdW-DF2": {"bonded": "C to 1 Co and 1 Si; C to 1 Si; N to 1 Co and 1 Si", "bonds_to_the_slab_Å": {"C1–Si(s)": [1.82], "C1–Co(s)": [2.16], "C4–Si(s)": [2.01], "N7–Si(s)": [1.76], "N7–Co(s)": [2.04]}, "own_bonds_Å": {"C1–H2": 1.09, "C1–C3": 1.45, "C3–C4": 1.48, "C4–H5": 1.1, "C4–H6": 1.09, "C3–N7": 1.33}, "bader_charge_e": -2.23, "bader_charges_e": {"C1": -0.87, "H2": 0.05, "C3": 0.53, "C4": -0.52, "H5": 0.04, "H6": 0.04, "N7": -1.49}, "work_function_eV": {"clean": 5.15, "with_it": 4.74}, "d_band_centre_of_the_bonded_atoms_when_clean_eV": -1.26, "largest_move_of_a_slab_atom_Å": 0.27, "poses_and_their_eV_above_it_on_the_structures_mesh": [["C to 1 Co and 1 Si; C to 1 Si; N to 1 Co and 1 Si", 0.0], ["C to 1 Co and 1 Si; C to 1 Si; N to 1 Co and 1 Si", 0.38], ["C to 1 Co and 1 Si; C to 1 Si (×2); N to 1 Co and 1 Si", 0.49]], "structure_Å": "C1 0.00 0.00 1.32; H2 0.74 -0.32 2.06; C3 -0.73 1.23 1.55; C4 0.09 2.40 1.95; H5 0.87 2.15 2.68; H6 -0.47 3.30 2.25; N7 -1.97 1.35 1.07; Co(s) 1.01 0.32 -0.57; Si(s) -0.87 -1.04 0.09; Si(s) 0.94 2.60 0.15; Co(s) -2.62 0.27 -0.53; Si(s) -2.66 2.60 0.04"}, "run_times": ["a search for a fragment's poses with the learned potential PET-MAD (115 atoms): 673 s on 16 vCPUs (AMD EPYC).", "relaxations with a learned potential, and not DFT (115 atoms): 20 s on one shared H100.", "rev-vdW-DF2 relaxation of a slab, 4 runs (108 to 115 atoms): 32 to 133 s each on 16 vCPUs (AMD EPYC, Intel Xeon).", "rev-vdW-DF2 single point on a slab, with a search for lower electronic states, 3 runs (108 to 115 atoms): 19 to 286 s each on 16 vCPUs (AMD EPYC).", "r²SCAN+rVV10 single point on a slab, with a search for lower electronic states, 2 runs (108 to 115 atoms): 115 to 131 s each on 16 vCPUs (AMD EPYC).", "optB88-vdW single point on a slab, with a search for lower electronic states, 2 runs (108 to 115 atoms): 45 to 69 s each on 16 vCPUs (AMD EPYC).", "RPBE single point on a slab, with a search for lower electronic states, 2 runs (108 to 115 atoms): 34 to 43 s each on 16 vCPUs (AMD EPYC).", "rev-vdW-DF2 force constants of an adsorbate by finite differences in the DFT code, 2 runs (115 atoms): 281 to 437 s each on 16 vCPUs (AMD EPYC)."]}